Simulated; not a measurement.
{"formula": "Ni4IrPd3", "space_group": "I4/mmm", "property": "relaxed structure and formation energy", "method": {"name": "r²SCAN", "program": "dft", "known_error": "On magnetic metals in our tests, it missed measured formation enthalpies by 0.08 eV per atom and volumes by 2% on average. Its competing phases and elements may have used any of our builds. Put on one zero, their energies agreed within 0.13 meV per atom in nine of ten, but about one magnetic run in fifty ended in another state."}, "notes": ["A learned potential took the relaxation's first steps, and DFT finished it. No distortion of lower symmetry was looked for, except any that an order of spins or orbitals brings, so the crystal may be unstable against one.", "The values with spin–orbit coupling rest on a further run, with no atom moved and the spins started along c. All the others leave it out.", "The hull is built from a list of measured and predicted phases of these elements, in the same method. Most of those were relaxed by a learned potential and then loosely by DFT, which in a few left the potential's cell as it was.", "In our tests the cohesive energies of 22 transition metals missed by 0.4 eV per atom on average, and a compound carries its elements' errors in proportion.", "The states at the Fermi level are averaged over about 0.1 eV.", "A label such as Pd1 counts that element's sites, in the structure's order.", "The formation energy is relative to ferromagnetic fcc Ni, fcc Ir and fcc Pd (ferromagnetic in r²SCAN, unlike the real metal; the moments lower that metal by about 10 meV per Pd atom).", "Our list of phases has no other structure of this formula, so none was compared.", "The magnetic orders were compared without spin–orbit coupling, which is strong on Ir, and can change which is lowest.", "r²SCAN can give a metal moments that are too large, or that the real one lacks, and can choose the wrong order."], "values": {"formation_energy_eV_per_atom": 0.056, "energy_above_hull_meV_per_atom": 72, "cohesive_energy_eV_per_atom": 4.7, "band_gap_eV": 0.0, "states_at_fermi_level_per_eV_per_atom": 0.92, "unenhanced_sommerfeld_coefficient_mJ_per_K2_per_mol_of_atoms": 2.18, "density_g_per_cm3": 12.05, "volume_Å3_per_atom": 12.86, "magnetic_order": "ferromagnetic", "kind_of_order_is_decided_in_this_method": true, "net_moment_μB_per_formula_unit": 5.67, "formation_energy_with_spin_orbit_eV_per_atom": 0.052, "band_gap_with_spin_orbit_eV": 0.0, "states_at_fermi_level_with_spin_orbit_per_eV_per_atom": 0.94, "dimensions_of_bonding": 3, "is_polar": false, "nearest_neighbours_Å": {"Ni–Ir": 2.57, "Ni–Pd": 2.57}, "neighbours": {"Ni": "2 Ir at 2.57 Å, 6 Pd (2 at 2.57, 2 at 2.60 and 2 at 2.64 Å) and 4 Ni at 2.70 Å [cuboctahedron]", "Ir": "8 Ni at 2.57 Å and 4 Pd at 2.70 Å [cuboctahedron]", "Pd1": "8 Ni at 2.57 Å and 4 Ir at 2.70 Å [cuboctahedron]", "Pd2": "8 Ni (4 at 2.60 and 4 at 2.64 Å) and 4 Pd at 2.70 Å [cuboctahedron]"}, "shortest_distances_of_other_pairs_Å": {"Ir–Ir": 3.82}, "lowest_mixture_of_other_formulas": [{"formula": "NiPd3", "space_group": "P4/mmm", "share_of_atoms": 0.5, "formation_energy_eV_per_atom": -0.023, "structure_is_by_analogy": true}, {"formula": "NiIr", "space_group": "I4_1/amd", "share_of_atoms": 0.25, "formation_energy_eV_per_atom": -0.021, "structure_is_from": "Alexandria"}, {"formula": "Ni", "share_of_atoms": 0.25}], "energy_above_that_mixture_meV_per_atom": 72}, "structure": {"cell": {"a": 3.824, "c": 14.068}, "sites": [["Ni", "8g", 0, 0.5, 0.1223], ["Ir", "2a", 0, 0, 0], ["Pd", "2b", 0, 0, 0.5], ["Pd", "4e", 0, 0, 0.2521]], "relaxed_in": "r²SCAN", "before_relaxation": {"source": "a calculated one from the Alexandria database", "space_group": "I4/mmm", "cell": {"a": 3.818, "c": 14.498}, "sites": [["Ni", "8g", 0, 0.5, 0.1225], ["Ir", "2a", 0, 0, 0], ["Pd", "2b", 0, 0, 0.5], ["Pd", "4e", 0, 0, 0.2511]]}}, "run_times": {"relaxation_and_ground_state": ["The learned potential PET-OMat, first guess at the structure, which DFT may not use (8 atoms): 9 s on 4 vCPUs (Intel Xeon).", "r²SCAN single point, 19 runs: from 8 s (8 atoms, 400 k-points, light settings) to 39 s (16 atoms, 196 k-points, spin-polarised, light settings) on 4 vCPUs, summing to 6.8 min.", "r²SCAN single point, 11 runs (16 atoms, spin-polarised): from 17 s (200 k-points, light settings) to 53 s (480 k-points) on 16 vCPUs (AMD EPYC), summing to 4.8 min.", "r²SCAN relaxation, 4 runs (spin-polarised, 5 steps): from 9 s (8 atoms, 400 k-points) to 31 s (16 atoms, 200 k-points) on 16 vCPUs (AMD EPYC), summing to 88 s.", "r²SCAN single point with band energies (8 atoms, 972 k-points, bands at 184 k-points, spin-polarised): 17 s on 16 vCPUs (AMD EPYC).", "r²SCAN single point with density of states (8 atoms, 243 k-points, 1,944-point k-mesh for the density of states, spin-polarised): 11 s on 16 vCPUs (Intel Xeon).", "r²SCAN+SOC single point with density of states (8 atoms, 243 k-points, 1,944-point k-mesh for the density of states): 29 s on 16 vCPUs (AMD EPYC).", "Together these used 2.4 vCPU-hours."]}}